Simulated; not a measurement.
{"formula": "LiPu3Cl8", "space_group": "R-3m", "property": "band gap", "method": {"name": "HSE06, without phonons or spin–orbit coupling", "program": "dft"}, "notes": ["HSE06 exaggerates a metal's splitting of the spins, and can make a half-metal of one that really has no such gap, or no moments.", "The calculation keeps the crystal's symmetry, so it could miss a gap that needs orbitals or charges to order, or atoms to pair.", "The remaining notes are on the crystal's structure and ground state.", "A partly filled 5f shell has several states in r²SCAN, and a calculation can end in one that is up to 0.1 eV per atom above the lowest, with another gap and another ranking of the magnetic orders. In our tests, r²SCAN's volumes for metals with moments on plutonium ran from 6% too small to 10% too large. In our tests, r²SCAN put plutonium's dihalides, Pu₂Cl₅ and Pu₂Br₅ 50 to 150 meV per atom below mixtures of the metal and the trihalide. That is doubtful, since a study of the phase diagram of Pu and PuCl₃ found no lower chloride (Los Alamos report LADC-5728).", "The ground state's moments on plutonium are the spins alone, without the orbital moments that spin–orbit coupling brings. The real moments on plutonium, and their order, may be quite different, and in many such metals they vanish.", "Without a U, r²SCAN+rVV10 can turn an insulating oxide or halide with moments into a metal.", "r²SCAN+rVV10 can give a metal moments that are too large, or that the real one lacks, and can choose the wrong order."], "caution": "Some of these results are doubtful; see the notes after them.", "structure": {"cell": {"a": 9.462, "c": 11.826}, "sites": [["Li", "3a", 0, 0, 0], ["Pu", "9e", 0.5, 0, 0], ["Cl", "6c", 0, 0, 0.2529], ["Cl", "18h", 0.1637, 0.8363, 0.0847]], "relaxed_in": "r²SCAN+rVV10", "starting_structure": "a calculated one from the Alexandria database"}, "values": {"band_gap_eV": 0.0, "gap_of_one_spin_eV": 6.03}, "ground_state": {"method": "r²SCAN+rVV10", "program": "dft", "energy_above_hull_meV_per_atom": 37, "band_gap_eV": 0.0, "band_gap_with_spin_orbit_eV": 0.0, "magnetic_order": "ferromagnetic"}, "notes_on_the_results": {"notes": ["The bands touch, cross or nearly do, so any gap is under 0.05 eV.", "The band edges aren't followed once the gap has closed, so how far the bands overlap or have crossed is unknown.", "It is a half-metal in HSE06: the minority spin has a gap of 6.03 eV, with the Fermi level about 4.4 eV above the gap's lower edge.", "HSE06's state is the lower of two that were found with the d or f orbitals filled differently, by 3 meV per atom.", "In r²SCAN+rVV10 it is a half-metal too.", "The remaining notes are on the crystal's structure and ground state.", "The crystal's relaxation moved far from the starting structure.", "The crystal's strongest bonds, judged by their lengths, formed layers before its relaxation, and now form a three-dimensional network.", "The ground state's Fermi level lies less than 0.1 eV below a gap of about 0.4 eV, with 1 hole between them for every 12 atoms. DFT can miss strong correlation in the 5f bands of plutonium, so the real states at the Fermi level may be quite different."], "on_the_method": {"known_error": "In our tests HSE06 and r²SCAN disagreed on which magnets are half-metals, as on Co₂MnSi and Co₂FeSi, and we have no test of one spin's gap against measurement."}}, "run_times": {"this_property": ["HSE06 single point with band energies (12 atoms, 54 k-points, bands at 5 k-points, spin-polarised): 5.9 min on 16 vCPUs (Intel Xeon).", "HSE06 single point with band energies (12 atoms, 54 k-points, bands at 5 k-points, spin-polarised): 21 min on 32 vCPUs (Intel Xeon).", "PBEsol+U single point, 3 runs (12 atoms, 3×3×3 k-mesh, spin-polarised): 15 to 31 s each on 4 vCPUs (Intel Xeon), summing to 63 s.", "PBEsol+U search for the lowest filling of the orbitals (12 atoms, 3×3×3 k-mesh, spin-polarised, light settings): 5.4 min on 4 vCPUs (Intel Xeon).", "Together these used 13 vCPU-hours."]}}